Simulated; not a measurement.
{"formula": "BaMnRuP2", "space_group": "I-4m2", "property": "magnetic ground state among collinear orders", "method": {"name": "r²SCAN", "program": "dft", "known_error": "On metals of V to Ni other than oxides and halides in our tests, it told rightly whether a magnet has a net moment or is an antiferromagnet in 82 of 96, made strong magnets' net moments 14% too large on average, and gave moments to 13 of 22 that have no magnetic order. Its competing phases and elements may have used any of our builds. Put on one zero, their energies agreed within 0.13 meV per atom in nine of ten, but about one magnetic run in fifty ended in another state."}, "notes": ["The moments are spins alone, and a site's is that within a sphere whose radius is about 0.4 of its atom's shortest bond.", "Moments that are too large can reverse the polarisation's sign, as they do in iron.", "In our tests r²SCAN made most magnetic metals' net moments too large, a few by over half. A weak moment can be several times too large, and even a large one may not be real."], "caution": "Some of these results are doubtful; see the notes after them.", "values": {"magnetic_order": "ferromagnetic", "kind_of_order_is_decided_in_this_method": false, "net_moment_μB_per_formula_unit": 2.29, "magnetisation_T": 0.27, "site_moments_μB": {"Mn": 2.84, "Ru": -0.3, "P": -0.09}, "spin_polarisation_at_fermi_level_percent": -1, "list_of_orders": [{"order": "parallel spins", "energy_meV_per_magnetic_atom": 0}, {"order": "spins opposed in none of the Mn–Mn pairs at 3.90 Å and all at 7.04 Å", "energy_meV_per_magnetic_atom": 6.0}, {"order": "spins opposed in 1/4 of the Mn–Mn pairs at 3.90 Å and 1/4 at 7.04 Å", "energy_meV_per_magnetic_atom": 22}, {"order": "spins opposed in half of the Mn–Mn pairs at 3.90 Å and half at 7.04 Å", "energy_meV_per_magnetic_atom": 49}, {"order": "spins opposed in all of the Mn–Mn pairs at 3.90 Å and half at 7.04 Å", "energy_meV_per_magnetic_atom": 122}]}, "structure": {"cell": {"a": 3.899, "c": 12.952}, "sites": [["Ba", "2a", 0, 0, 0], ["Mn", "2c", 0, 0.5, 0.25], ["Ru", "2d", 0, 0.5, 0.75], ["P", "4e", 0, 0, 0.3499]], "relaxed_in": "r²SCAN", "starting_structure": "a calculated one from the Open Quantum Materials Database"}, "ground_state": {"method": "r²SCAN", "program": "dft", "energy_above_hull_meV_per_atom": 109}, "notes_on_the_results": {"notes": ["By their coarse meshes of k-points, the list's energies can be several meV off.", "The polarisation is averaged over about 0.1 eV, and is negative since it favours the minority spin.", "The magnetic order is undecided, since the lowest states are too close to rank with confidence. One of them has opposed spins and no net moment, and the values are for another. The opposed moments on Ru are too small to count in the order's name, and over 0.5 μB they would make it ferrimagnetic.", "This is the lowest state found from seven collinear starts. The list's distances and energies, per Mn, are from rougher runs with fewer k-points, on the structure relaxed from parallel spins. With the full k-points, and relaxed only where that promised a gain, the best other state lies 3.6 meV per Mn higher. The list leaves out the state without moments, which lies at +850."]}}